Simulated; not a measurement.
{"formula": "HgZnSe2", "space_group": "I-42d", "property": "self-trapping of a carrier as a small polaron", "of": {"carrier": "hole"}, "method": {"name": "r²SCAN+rVV10 supercell at one k-point, searched from several distortions in PBEsol, with the carrier's self-interaction avoided by taking its energy from an orbital of the distorted, neutral cell and its forces from a run with a twentieth of it", "program": "VASP 6.6.1, with our DFT code for the permittivities", "known_error": "In 34 cases in oxides and halides, of which only three were free holes, it agreed with measurement on whether a carrier traps itself."}, "notes": ["A starting distortion around a single atom was calculated for Se, and for no other element.", "The values leave out spin–orbit coupling."], "caution": "The crystal's structure or ground state is in some doubt; see the notes after the results.", "structure": {"cell": {"a": 5.914, "c": 11.631}, "sites": [["Hg", "4a", 0, 0, 0], ["Zn", "4b", 0, 0, 0.5], ["Se", "8d", 0.2815, 0.25, 0.125]], "relaxed_in": "r²SCAN+rVV10", "starting_structure": "a calculated one from the Alexandria database"}, "values": {"trapping_energy_eV": 0.0}, "ground_state": {"method": "r²SCAN+rVV10", "program": "our DFT code", "energy_above_hull_meV_per_atom": 17, "magnetic_order": "none"}, "notes_on_the_results": {"notes": ["The supercell has 48 atoms, and its images lie 11.0 Å apart. In that cell, at one mean-value k-point, away from Γ, VASP relaxed three starting distortions with PBEsol, in which none bound the hole, and then the likeliest of them with r²SCAN+rVV10. In r²SCAN+rVV10, at that k-point, the undistorted cell's highest filled orbital is 74% on Se, 14% on Hg and 12% on Zn, counting only what lies within spheres about the atoms.", "No self-trapped hole was found. From the likeliest starting structure it spread too far to count as localised in both functionals, even when the forces that it exerts on the atoms were artificially increased. So the trapping energy is given as 0. A large polaron, wider than the cell, isn't ruled out.", "The remaining notes are on the crystal's structure and ground state.", "Only estimates put some other structures of this formula higher, so one may still be lower. They rest partly on a stored DFT result in our DFT code's r²SCAN, shifted by a fit to the scale of our DFT code's r²SCAN+rVV10, and partly on a structure that a learned potential relaxed, and DFT didn't.", "In r²SCAN+rVV10, a gap as narrow as this crystal's is often half the real one, or less."]}, "run_times": {"this_property": ["Our DFT code, r²SCAN single point, 2 runs (8 atoms): 8 s (75 k-points) and 15 s (200 k-points) on 4 vCPUs (AMD EPYC).", "Our DFT code, r²SCAN single point with band energies, 2 runs (8 atoms, 147 k-points): 8 s (bands at 3 k-points) and 23 s (bands at 70 k-points) on 4 vCPUs (AMD EPYC).", "Our DFT code, r²SCAN DFPT permittivity and Born charges with their ground state (8 atoms, 75 k-points): 23 min on 4 vCPUs (Intel Xeon).", "Our DFT code, r²SCAN DFPT Γ-point phonons with their ground state (8 atoms, 75 k-points): 12 min on 16 vCPUs (Intel Xeon)."]}}